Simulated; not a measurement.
{"formula": "Y2AuAs", "space_group": "Cmcm", "property": "orbital make-up of the electronic states", "method": {"name": "r²SCAN, with Löwdin's projections of the states", "program": "our DFT code", "known_error": "In our tests on 61 crystals, our DFT code and VASP agreed within 0.05 eV on a centre and 1 point on a share nine times in ten, but another choice of orbitals often changes a share by 10 to 60% of itself, and typically moves a centre by 0.1 eV, or by 0.3 for an early metal's d and 0.7 for a metal's p."}, "notes": ["Our DFT code projects the states on free atoms' orbitals, made orthogonal by Löwdin's method, and our own script averages over energy, so counts and shares are approximate.", "A shell's centre is the mean energy of the middle 80% of its filled states, over all its element's atoms, and its marks are the means around their 10% and 90% points. Its count includes its share of the bonds, so a formally empty shell has one too.", "Energies are from the Fermi level, and states are counted down to −12 eV, or −17 for Y 4d, As 4s and As 4p. A shell may have gaps between its marks, so its centre is a mean and needn't be a level. Weight in a distant band can pull a mark far out, and the centre too.", "Densities of states are of both spins, and are converged to about 5%, except beside narrow peaks and in dips. Those at the Fermi level are averaged over about 0.1 eV, so beside a steep edge they take in its tail.", "The rest of the states lies in shells that aren't named, such as most elements' outer s, or in no orbital, as between the atoms. Most metals' empty p shells aren't projected on, so their neighbours' counts and shares take in part of that weight.", "The d shell of Y is wide enough to take in part of the neighbours' states, so its weight in the filled states and at the Fermi level can be too high.", "These states are calculated without spin–orbit coupling, which would split Au 5d."], "values": {"filled_shells": {"Y 4d": {"electrons_per_atom": 2.0, "centre_eV": null, "lower_mark_eV": null, "upper_mark_eV": -0.2}, "Au 5d": {"electrons_per_atom": 9.6, "centre_eV": -4.99, "lower_mark_eV": -5.7, "upper_mark_eV": -4.0}, "As 4s": {"electrons_per_atom": 1.5, "centre_eV": -10.75, "lower_mark_eV": -11.2, "upper_mark_eV": -10.1}, "As 4p": {"electrons_per_atom": 4.0, "centre_eV": -2.68, "lower_mark_eV": -4.0, "upper_mark_eV": -1.6}}, "states_at_the_fermi_level_per_eV_per_atom": 0.39, "mean_states_per_eV_per_atom_in_ranges_from_the_fermi_level": {"−1.5 to 0 eV": 0.37, "−0.3 to 0 eV": 0.67, "0 to 0.3 eV": 0.4, "0 to 1.5 eV": 0.51}, "shares_at_the_fermi_level_percent": {"Y 4d": 68, "As 4p": 4, "Au 5d": 3, "the rest": 25}, "states_at_the_fermi_level_per_eV_per_atom_of_its_element": {"Y 4d": 0.53, "Au 5d": 0.044, "As 4s": 0.004, "As 4p": 0.059}}, "structure": {"cell": {"a": 4.01, "b": 23.508, "c": 4.17}, "sites": [["Y", "4c", 0, 0.0695, 0.25], ["Y", "4c", 0, 0.3125, 0.25], ["Au", "4c", 0, 0.4555, 0.25], ["As", "4c", 0, 0.1896, 0.25]], "relaxed_in": "r²SCAN", "starting_structure": "a calculated one from the Alexandria database"}, "ground_state": {"method": "r²SCAN", "program": "our DFT code", "energy_above_hull_meV_per_atom": 52, "magnetic_order": "none"}, "notes_on_the_results": {"notes": ["Part of Y 4d lies far down, among the s bands, which pull its lower mark down to −7.1 eV, and can pull its centre too, which comes out at −2.51 eV, so neither is given as a value.", "Within 1.5 eV of the Fermi level the density of states, per eV and atom and averaged over about 0.1 eV, is highest (0.86) at −0.25 eV. It stays above half of that from −0.53 to −0.08 eV. Within 1.5 eV of the Fermi level it is lowest (0.18) at −1.40 eV."]}, "run_times": {"this_property": ["Our DFT code, r²SCAN single point with density of states (8 atoms, 9×9×9 k-mesh, 4,624-point k-mesh for the density of states): 45 s on 16 vCPUs (AMD EPYC)."]}}